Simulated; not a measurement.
{"formula": "CuPdO3", "space_group": "P-1", "property": "magnetic ground state among collinear orders", "method": {"name": "r²SCAN+U (U = 3 eV on Cu)", "program": "dft", "known_error": "It can choose the wrong order, or give one to a crystal that really has none, and on three antiferromagnets of divalent Cu in our tests, r²SCAN with a U made the strongest coupling 1.3 to 1.9 times the measured one. Its competing phases and elements may have used any of our builds. Put on one zero, their energies agreed within 0.13 meV per atom in nine of ten, but about one magnetic run in fifty ended in another state."}, "notes": ["The moments are spins alone, and a site's is that within a sphere whose radius is about 0.4 of its atom's shortest bond.", "A label such as O2 counts that element's sites, in the structure's order.", "In our tests on ten oxides and oxychlorides of divalent Cu, the gap in r²SCAN with a U missed measured ones by 0.4 eV on average, and was from 1.0 too narrow to 0.4 too wide.", "Where Cu is beyond divalent, the gap and the moments can be false: r²SCAN with a U gave both to LaCuO₃, whose films are paramagnetic metals (Wang et al., arXiv:2504.07369, 2025).", "With a U, an order of the d orbitals can distort a crystal far more than it really does."], "caution": "Some of these results are doubtful; see the notes after them.", "values": {"magnetic_order": "antiferromagnetic", "kind_of_order_is_decided_in_this_method": true, "net_moment_μB_per_formula_unit": 0.0, "site_moments_μB": {"Cu": [0.65, -0.65], "O2": [0.08, -0.08], "O3": [0.07, -0.07]}, "list_of_orders": [{"order": "the ground state's order (spins opposed in all of the Cu–Cu pairs at 2.90 Å, all at 3.02 Å, all at 3.17 Å and all at 4.03 Å)", "energy_meV_per_magnetic_atom": -19.3}, {"order": "spins opposed in none of the Cu–Cu pairs at 2.90 Å, all at 3.02 Å, none at 3.17 Å and all at 4.03 Å", "energy_meV_per_magnetic_atom": -17.6}, {"order": "spins opposed in none of the Cu–Cu pairs at 2.90 Å, all at 3.02 Å, all at 3.17 Å and none at 4.03 Å", "energy_meV_per_magnetic_atom": -15.0}, {"order": "spins opposed in all of the Cu–Cu pairs at 2.90 Å, all at 3.02 Å, none at 3.17 Å and none at 4.03 Å", "energy_meV_per_magnetic_atom": -14.5}, {"order": "parallel spins", "energy_meV_per_magnetic_atom": 0}]}, "structure": {"cell": {"a": 4.969, "b": 5.101, "c": 5.264, "alpha": 64.61, "beta": 89, "gamma": 63.52}, "sites": [["Cu", "2i", 0.1394, 0.2278, 0.432], ["Pd", "2i", 0.3384, 0.8157, 0.0231], ["O", "2i", 0.0509, 0.0022, 0.2531], ["O", "2i", 0.2731, 0.2743, 0.7642], ["O", "2i", 0.429, 0.3435, 0.2377]], "relaxed_in": "r²SCAN+U (U = 3 eV on Cu)", "starting_structure": "a calculated one from the Open Quantum Materials Database"}, "ground_state": {"method": "r²SCAN+U", "program": "dft", "energy_above_hull_meV_per_atom": 25}, "notes_on_the_results": {"notes": ["By their coarse meshes of k-points, the list's energies can be several meV off.", "The crystal's relaxation began in space group R-3 with 10 atoms in the primitive cell, and didn't keep that symmetry.", "The crystal lies 25 meV per atom above another structure of this formula, one from Alexandria in space group Cmmm.", "Spins are opposed in all of the Cu–Cu pairs at 2.90 Å and in all at 3.04 Å. The spins form alternating (010) layers, 1.8 to 2.2 Å apart.", "This is the lowest state found from 22 collinear starts. The list's distances and energies, per Cu, are from rougher runs with fewer k-points, on the structure relaxed from parallel spins. With the two compared states relaxed and with the full k-points, this state lies 20 meV per Cu below parallel spins. The list leaves out further states, from −14.0 up.", "The electrons with a U may settle in several states, and this is the lowest that a search found in this cell. The orbitals with a U have less symmetry than the starting structure, and the atoms were free to follow. A run that starts from free atoms' orbitals, with high parallel spins, ends instead in a metal. That lies 16 meV per atom above the lowest state that a search of the orbitals finds, with both on a starting guess that a learned potential had relaxed and DFT hadn't."]}}